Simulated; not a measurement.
{"formula": "MgIrAsO6", "space_group": "P-31c", "property": "Bader charges", "method": {"name": "r²SCAN, with Bader's analysis of the density", "program": "our DFT code", "known_error": "In our tests on over 100 crystals, our DFT code's and VASP's mean charges of an element differed by 0.01 e in the median, and by about 0.3 e at most, in perchlorates, where our DFT code's match a calculation with all the electrons."}, "notes": ["A Bader charge is not an oxidation state: in a salt it's usually smaller, and in an alloy it also counts how the atoms share the space.", "Our own script averages the atoms' charges, and gives any maximum of the density on a bond between two like atoms of a non-metal or metalloid to those atoms.", "Electrons between the atoms, as in an electride, count as an atom's unless the density has a maximum there.", "The values leave out spin–orbit coupling.", "The remaining notes are on the crystal's structure and ground state.", "Without a U, r²SCAN can turn an insulating oxide or halide with moments into a metal.", "The magnetic orders were compared without spin–orbit coupling, which is strong on Ir, and can change which is lowest.", "r²SCAN can give a metal moments that are too large, or that the real one lacks, and can choose the wrong order."], "caution": "The crystal's structure or ground state is in some doubt; see the notes after the results.", "values": {"mean_charges_e": {"Mg": 1.79, "Ir": 2.04, "As": 2.82, "O": -1.11}, "mean_basin_volumes_Å3": {"Mg": 5.0, "Ir": 11.4, "As": 6.0, "O": 12.1}}, "structure": {"cell": {"a": 4.971, "c": 8.856}, "sites": [["Mg", "2b", 0, 0, 0], ["Ir", "2c", "1/3", "2/3", 0.25], ["As", "2d", "2/3", "1/3", 0.25], ["O", "12i", 0.0172, 0.3614, 0.6364]], "relaxed_in": "r²SCAN", "starting_structure": "a calculated one from the Alexandria database"}, "ground_state": {"method": "r²SCAN", "program": "our DFT code", "energy_above_hull_meV_per_atom": 69, "magnetic_order": "antiferromagnetic"}, "notes_on_the_results": {"notes": ["The remaining notes are on the crystal's structure and ground state.", "Spin–orbit coupling takes the ground state's density of states at the Fermi level from 0.12 to 0.07 per eV per atom.", "By the formula's charges, its Ir has four 5d electrons, and in an octahedron spin–orbit coupling usually leaves such an ion with no moment (J = 0). So the real crystal may well have no moments on Ir, and no order of them. In our tests K₂OsBr₆ and Ba₂YIrO₆ kept their moments even with the coupling, though both are really non-magnetic (Warzanowski et al., doi:10.1103/PhysRevB.108.125120, 2023; and Hammerath et al., arXiv:1707.06027, 2017)."]}, "run_times": {"this_property": ["Our DFT code, r²SCAN single point with Bader charges (18 atoms, 320 k-points, spin-polarised): 28 s on 16 vCPUs (AMD EPYC)."]}}